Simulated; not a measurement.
{"property": "adsorption energy", "adsorbate": "Hf(MeCp)2Me(OMe)", "adsorbate_name": "methoxo(methyl)bis(methylcyclopentadienyl)hafnium", "adsorbate_formula": "C14H20HfO", "surface": "bare Cu₂O(111)", "series": ["Adsorption of compounds of Hf on bare Cu₂O(111), changing the ligands"], "definition": "The energy of the slab with one adsorbate, less those of the relaxed clean slab and the free adsorbate, so that a negative one means binding. It has no zero-point, thermal or spin–orbit term.", "method": "Plane-wave PAW DFT, with a dipole correction and Gaussian smearing of 0.01 eV, extrapolated to none. r²SCAN+rVV10 relaxed the slabs at a cutoff of 570 eV with the Γ point. rev-vdW-DF2, RPBE-D3, HSE06-D3 and ωB97M-V are self-consistent single points on those structures, at 510 eV (570 for ωB97M-V). D3 is the dftd3 library's, with zero damping for RPBE and Becke–Johnson damping for HSE06. The free adsorbate is in a box, at Γ, relaxed from a conformer that the learned potential OrbMol chose. The DFT code's cutoffs are the middle of a smooth edge, and its single points have its search for lower electronic states. The slab's runs have no spin, and that with the adsorbate was tested for a magnetic state.", "slab": "The slab was cut from the bulk crystal, with 4 trilayers, of which the lowest 2 are held. Its back is bare and relaxed. Its cell has 32 O and 64 Cu, and one adsorbate on one side, which is 0.81 per nm².", "search": "The learned potential PET-MAD with D3 and another learned potential proposed poses from 240 starts and 48 further moves. DFT took a few steps in 17 trials, and went on to relax 7. The search was for the whole molecule, and didn't look for its reactions, whose products may lie much lower. A further search with PET-MAD, from 80 more starts, let the molecule's ligands slip on its metal, and DFT's trials include its best whole poses. Starts were put in contact, so a barrier may lie between the gas and a structure here.", "known_errors": "Against 25 measured energies of small molecules on bare MgO, TiO₂ and ZnO, r²SCAN+rVV10 passed our check. It missed them by 0.12 eV on average (20% of their mean), always binding too strongly, and changes between like cases by 0.08 eV (23%). The other methods' errors in the energies were 9% in rev-vdW-DF2, 17% in RPBE-D3, 24% in HSE06-D3 and 19% in ωB97M-V. None of those adsorbates had Hf, so this case counts as unchecked. In 76 adsorptions of molecules on silicon and, less often, its oxide and nitride, mostly weak ones, the mean differences from our values corrected to CCSD(T) were 8% (0.05 eV) for r²SCAN+rVV10, 10% for rev-vdW-DF2, 12% for ωB97M-V, 15% for RPBE-D3 and 17% for HSE06-D3. In 70 random cases, two searches that were at least as thorough as this one differed by over 0.05 eV in five (by up to 1.2 eV, or about 50%), and in a sixth only one of them found a minimum with the molecule whole. So a lower structure is missed in a few per cent or more. In 25 cases, 1.3 to 2 times the area moved the energy by 0.02 eV on average (1%), and 0.19 at most. In 27 cases on nine crystalline faces, a slab half as thick again moved it by 0.01 eV on average (1%) and 0.08 at most, but on rutile TiO₂(110) the thickness moved it by up to 0.3 eV (12%).", "notes": ["This is the stoichiometric face, whose singly bonded Cu have sunk sideways, 1.6 Å from their sites, and move easily. A face without them may be more stable, and wasn't tried.", "Relaxed again without the adsorbate, the slab ended 0.11 eV below its first form in r²SCAN+rVV10, and the energies count from that lower one. The search was then made again on the lowered slab, and its counts are of that second one."], "adsorption_energy_eV": {"r²SCAN+rVV10": -2.17, "rev-vdW-DF2": -1.59, "RPBE-D3": -2.24, "HSE06-D3": -2.52, "ωB97M-V": -2.48}, "agreement": "The 5 functionals agree on the sign. They span 0.93 eV, or 43% of r²SCAN+rVV10's value.", "lower_product_from_another_start": {"about": "So in r²SCAN+rVV10 the whole adsorbate is at best metastable. The barrier to this wasn't calculated and may be high, and other products may lie lower.", "binding": "It is split into C13H17HfO (bonded to the surface's O) and CH3 (bonded to the surface's Cu). Within the adsorbate 1 Hf–C bond opened.", "energy_from_the_same_zero_eV": {"r²SCAN+rVV10": -2.8, "rev-vdW-DF2": -2.24, "RPBE-D3": -2.97, "HSE06-D3": -3.1, "ωB97M-V": -2.88}}, "log10_of_the_desorption_rate_per_s": {"about": "Only an estimate, which takes the binding energy for the barrier. Its prefactor of 1e16 per second is assumed, and could be off by two or three powers of ten. Each 0.1 eV of error in the energy is about another, and r²SCAN+rVV10 mostly binds too strongly, so the true rate is probably higher, and may lie outside the range. A reaction may come first.", "150 °C": {"r²SCAN+rVV10": -10, "range_over_the_functionals": [-14, -3]}, "300 °C": {"r²SCAN+rVV10": -3, "range_over_the_functionals": [-6, 2]}}, "in_r²SCAN+rVV10": {"geometry": {"about": "A bond here is a distance within 0.4 Å of the sum of two covalent radii, or 0.3 Å with H.", "binding": "Its Hf is bonded to 1 O of the surface; its O is bonded to 1 Cu of the surface; 1 of its C is bonded to 1 Cu of the surface; 2 of its H are each bonded to 1 Cu of the surface.", "bonds_to_the_surface": {"adsorbate Hf (which had bonds to 11 C and 1 O) to surface O (which had bonds to 3 Cu)": {"ang": [2.18], "bond_index_ICOBI": [0.54]}, "adsorbate O (which had bonds to 1 C and 1 Hf) to surface Cu (which had bonds to 1 O)": {"ang": [1.91], "bond_index_ICOBI": [0.32]}, "adsorbate C (which had bonds to 3 H and 1 Hf) to surface Cu (which had bonds to 1 O)": {"ang": [2.16], "bond_index_ICOBI": [0.22]}, "adsorbate H (which had bonds to 1 C) to surface Cu (which had bonds to 1 O)": {"ang": [1.87, 1.9], "bond_index_ICOBI": [0.05, 0.05]}}, "height_of_its_lowest_O_over_the_outermost_O_ang": 1.32, "its_most_changed_bonds_free_and_adsorbed_ang": {"Hf–O": [[1.931, 2.269]], "Hf–C": [[2.257, 2.406], [2.555, 2.695], [2.536, 2.618], [2.501, 2.573]], "C–O": [[1.388, 1.425]]}, "angles_free_and_adsorbed_deg": {"at its bonded O": [[156.0], [123.6]]}, "largest_move_in_the_slab_but_for_H_ang": {"Cu": 0.93}, "shortest_distance_to_its_periodic_images_ang": 4.52}, "parts_of_the_energy_eV": {"straining_the_slab": 0.96, "straining_the_adsorbate": 2.27, "between_its_periodic_images_without_the_slab": -0.02, "joining_the_two_in_those_shapes": -5.38}, "rVV10's_term_within_the_whole_eV": -1.08, "bader_charges_e": {"net_on_the_adsorbate's_atoms": 0.09, "at_its_closest_bonds_before_and_after": {"adsorbate Hf (which had bonds to 11 C and 1 O)": [2.27, 2.31], "surface O (which had bonds to 3 Cu)": [-1.07, -1.19], "adsorbate O (which had bonds to 1 C and 1 Hf)": [-1.24, -1.19], "adsorbate C (which had bonds to 3 H and 1 Hf)": [-0.44, -0.45]}}, "dipole_of_the_free_adsorbate_debye": 1.68, "shift_of_the_vacuum_level_on_adsorption_eV": -1.01, "other_relaxed_structures": [{"binding": "Its Hf is bonded to 1 O of the surface; its O is bonded to 1 Cu of the surface; 1 of its C is bonded to 1 Cu of the surface; 1 of its H is bonded to 1 Cu of the surface.", "closest_bonds": ["adsorbate Hf (which had bonds to 11 C and 1 O) to surface O (which had bonds to 3 Cu), 2.18 Å", "adsorbate O (which had bonds to 1 C and 1 Hf) to surface Cu (which had bonds to 1 O), 1.91 Å"], "energy_from_the_same_zero_eV": -2.15}, {"binding": "Its Hf is bonded to 1 O of the surface; 2 of its C are each bonded to 1 Cu of the surface; 2 of its H are each bonded to 1 Cu of the surface. Within the adsorbate 4 Hf–C bonds opened.", "closest_bonds": ["adsorbate Hf (which had bonds to 11 C and 1 O) to surface O (which had bonds to 3 Cu), 2.10 Å", "adsorbate C (which had bonds to 2 C, 1 H and 1 Hf) to surface Cu (which had bonds to 1 O), 1.95 Å"], "energy_from_the_same_zero_eV": -2.05}], "structure": {"about": "In Å, from the slab's nearest atom, with z along the outward normal.", "cell_ang": [[11.965, 0.0, 0.0], [-5.982, 10.362, 0.0], [0.0, 0.0, 33.0]], "adsorbate": ["Hf -3.07 -0.39 2.75", "C -3.95 1.10 4.65", "C -4.54 1.72 3.54", "C -5.99 2.00 3.33", "C -3.50 2.19 2.71", "C -2.27 1.96 3.37", "C -2.53 1.26 4.56", "H -4.48 0.64 5.47", "H -6.33 1.71 2.33", "H -6.16 3.07 3.41", "H -6.61 1.50 4.08", "H -3.63 2.76 1.80", "H -1.30 2.29 3.02", "H -1.80 0.95 5.28", "C -3.81 -2.29 4.24", "C -3.30 -2.98 3.10", "C -4.03 -3.93 2.23", "C -1.92 -2.69 3.04", "C -1.57 -1.88 4.14", "C -2.74 -1.67 4.90", "H -4.83 -2.34 4.59", "H -4.05 -4.93 2.68", "H -3.53 -4.03 1.26", "H -5.06 -3.63 2.05", "H -1.25 -3.05 2.26", "H -0.59 -1.50 4.36", "H -2.80 -1.11 5.82", "C -0.82 0.03 1.99", "H -0.54 -0.95 1.56", "H -1.06 0.85 1.28", "H -0.06 0.36 2.70", "C -6.29 -0.99 2.71", "O -5.19 -0.53 1.94", "H -6.40 -2.08 2.63", "H -7.23 -0.54 2.36", "H -6.17 -0.73 3.77"], "nearest_atoms_of_the_slab": ["Cu 0.00 0.00 0.00", "Cu -5.72 0.07 0.21", "O -2.98 -1.00 0.65", "O -3.21 2.46 -0.48", "Cu -3.16 -5.70 -0.46", "Cu -1.72 -2.04 -0.26", "Cu -4.95 3.06 -0.23", "Cu -3.16 0.63 -0.21", "Cu -5.96 -4.88 -0.05", "O -6.48 3.63 0.57", "Cu -4.34 -1.99 -0.19", "O -5.84 -3.08 -0.45", "Cu -1.60 3.28 -0.11", "O -0.33 -3.26 -0.45", "O -9.10 -1.82 0.58", "Cu 1.32 -2.49 -0.11", "Cu -7.53 -2.42 -0.06", "Cu -7.88 2.69 0.00", "O -0.06 3.82 0.67", "Cu -9.27 -0.14 -0.05", "Cu -0.55 -5.07 -0.14", "O -0.16 0.41 -1.84", "O -3.26 -4.58 -1.98", "Cu 1.26 2.81 -0.02", "O -6.26 0.39 -1.55", "Cu -2.38 5.68 -0.38"]}}, "orbital_levels_from_the_vacuum_eV": {"about": "A thin slab's edges differ from a thick crystal's, and may be those of either face. An empty level within 1.2 eV of the vacuum is left out.", "r²SCAN+rVV10": {"free_adsorbate": {"highest_filled": -5.34}, "clean_slab_on_the_mesh": {"highest_filled": -5.04, "lowest_empty": -4.18}, "with_the_adsorbate_on_the_mesh": {"highest_filled": -4.03, "lowest_empty": -3.09, "shares_of_those_on_the_adsorbate": [0.0, 0.01]}}, "HSE06": {"free_adsorbate": {"highest_filled": -5.83}, "clean_slab_on_the_mesh": {"highest_filled": -5.63, "lowest_empty": -3.61}, "with_the_adsorbate_on_the_mesh": {"highest_filled": -4.73, "lowest_empty": -2.62, "shares_of_those_on_the_adsorbate": [0.01, 0.01]}}}, "runs_below": "They are those on the slab with its adsorbate, and any that ran out of memory. The references' had like inputs, and are left out with their warnings. The first steps were stopped after six on purpose, which the DFT code can call a failure.", "run_times": ["relaxations with a learned potential, and not DFT, 2 runs (132 atoms): 32 to 59 s each on one shared H100.", "search for poses with the learned potential PET-MAD-S 1.6.0 and D3, 4 runs (132 atoms): 1,499 to 1,905 s each on 16 vCPUs (AMD EPYC, Intel Xeon).", "r²SCAN+rVV10 first steps from several poses in the DFT code, 10 runs (132 atoms): 338 to 1,665 s each on 8 vCPUs (AMD EPYC, Intel Xeon).", "r²SCAN+rVV10 relaxation, 12 runs (132 atoms): 299 to 2,011 s each on 8 vCPUs (AMD EPYC, Intel Xeon).", "run in the DFT code that needed more memory, 11 runs: 222 to 1,529 s each on 8 vCPUs (AMD EPYC, Intel Xeon).", "r²SCAN+rVV10 single point, 8 runs (132 atoms): 205 to 895 s each on 16 vCPUs (AMD EPYC, Intel Xeon).", "rev-vdW-DF2 and RPBE single points, 2 runs (132 atoms): 106 to 182 s each on 8 vCPUs (Intel Xeon).", "HSE06 single point, 2 runs (132 atoms): 830 to 842 s each on 8 vCPUs (AMD EPYC).", "ωB97M-V single point, 2 runs (132 atoms): 1,707 to 2,157 s each on 16 vCPUs (AMD EPYC)."]}